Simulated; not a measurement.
{"title": "Diffusion of Co through PtAl₂, by Al vacancies", "series": ["Co in intermetallic compounds, on a host atom's site", "Guests in PtAl₂, on the Al site"], "method": "Plane-wave PAW DFT in our DFT code, in a neutral periodic cell of the ideal crystal, of fixed size, at 0 K, with no zero-point energy or spin–orbit coupling. The learned potential PET-OMat-S 1.0 proposed starting structures, and gives none of the values. r²SCAN relaxed them with quicker settings: a 2×2×2 k-mesh, a smearing of 0.2 eV, coarser grids, larger cores for a host's late metals, and plane waves that fade out around 390 eV. r²SCAN's energies are single points at those structures, on a 6×6×6 mesh (interpolated from a coarser one) with that cutoff at 570 eV and a search for lower electronic and magnetic states, and are extrapolated from a smearing of 0.1 eV to none. PBEsol, RPBE and optB86b-vdW gave single points on the coarse mesh, with spin only where r²SCAN has moments and with those structures stretched to each one's own lattice, and take r²SCAN's correction for the mesh.", "search": "The potential found 19 forms and tried 82 paths between them. r²SCAN then made 15 relaxations, screened the saddles that could matter by single points, and made 15 climbing-image elastic bands, from bent starts. No saddle's vibrations were calculated. The search allows one vacancy, within 5.4 Å of the guest, and at most one host atom on a wrong site, so it leaves out clusters of vacancies. This is diffusion through the perfect lattice, while in a real film grain boundaries are often much faster.", "definitions": "The migration barrier is the highest saddle of the lowest path found on which the guest can travel without end, over the defect's lowest form. The pair has to travel as a whole, so the vacancy must also get round the guest, or leave it and come back. A binding energy is positive where the two attract. The activation energies are the highest saddle over the lone guest on its site, with and without the cost of making the vacancy, and hold at low temperature while few guests are paired. But where a vacancy costs less than the binding energy, most guests on these sites are paired in equilibrium, so the one with equilibrium vacancies counts from the pair, and equals the migration barrier. Clusters aren't allowed for. A guest that prefers another sort of site has to pay that difference too. A removed host atom goes to a reservoir at either of two limits. Each is where the host meets that pure element (face-centred cubic Pt; face-centred cubic Al) or, if that comes first, where the other element's vacancies cost nothing. Each method has its own limits, which are named as in r²SCAN. These are outer bounds, which ignore antisites, the host's other compounds and any that the guest would form. A relaxation volume is by how much the defect would swell a free crystal, and directions are on the conventional cell's three axes.", "known_errors": "Against measurements, the main method's activation energies with equilibrium vacancies, taken at a pure element's chemical potential or midway between the two and not at these records' narrower limits, were 51% off on average (2.25 eV, and at worst 101% too high, for Mo in MoSi₂) for 10 cases in TiC, ZrC, NbC, NiAl, MoSi₂, TiSi₂, CoSi₂ and TiN, and 9 were too high. That misses our mark for the values. The other functionals erred alike. The cell's size and the search's limits explain a part. The rest, which wasn't tested, is probably that real samples are off stoichiometry, and diffuse by clusters of defects or along boundaries. So diffusion in a real film may be many decades faster. The barrier wasn't checked apart from the other terms. In tests, a final mesh 1.6 times as dense moved 9 barriers by 0.01 eV on average (0.4% of their size, and 0.03 eV at most), and 21 vacancies' formation energies by 0.03 eV on average (1.4% of their size, and 0.13 eV at most). Cells of twice the size moved 14 barriers by 0.09 eV on average (3.0% of their size, and 0.39 eV at most), and 12 vacancies' formation energies by 0.07 eV on average (2.3% of their size, and 0.29 eV at most). VASP in our DFT code's place moved 7 barriers by 0.01 eV on average (0.3% of their size, and 0.02 eV at most), and 4 vacancies' formation energies by 0.01 eV on average (0.3% of their size, and 0.02 eV at most). The search can miss a lower path or form. Of 53 routes that a test searched again, twice as hard and with other potentials, 4 ended with a saddle or a resting form over 0.1 eV lower, and 2 with one that much higher, by up to 23% of the barrier. Binding energies are less sure in proportion. The denser mesh moved 7 of them by 0.03 eV on average (9% of their size, and 0.06 eV at most), and the larger cells moved 10 by 0.04 eV (10%, and 0.14 eV at most).", "host": {"name": "PtAl₂", "structure": "fluorite", "space_group": "Fm-3m (225)", "r²SCAN lattice constants, Å": [5.906, 5.906, 5.906], "r²SCAN bulk modulus, GPa": 141, "supercell": "96 sites, at least 11.81 Å from their images", "formation energy, eV per atom": {"r²SCAN": -0.97, "PBEsol": -0.87, "RPBE": -0.88, "optB86b-vdW": -0.88}, "r²SCAN mean Bader charges, e": {"Pt": -4.03, "Al": 2.02}, "r²SCAN chemical potentials, in eV from the pure elements'": {"Pt-rich": {"Pt": 0.0, "Al": -1.45}, "Al-rich": {"Pt": -2.9, "Al": 0.0}}}, "values": {"migration barrier, eV": {"r²SCAN": 0.99, "PBEsol": 1.39, "RPBE": 1.16, "optB86b-vdW": 1.28}, "vacancy's formation energy, eV": {"against pure Al": {"r²SCAN": 2.47, "PBEsol": 2.51, "RPBE": 2.12, "optB86b-vdW": 2.34}, "Pt-rich": {"r²SCAN": 1.02, "PBEsol": 1.21, "RPBE": 0.8, "optB86b-vdW": 1.01}, "Al-rich": {"r²SCAN": 2.47, "PBEsol": 2.51, "RPBE": 2.12, "optB86b-vdW": 2.34}}, "activation energy with equilibrium vacancies, eV": {"Pt-rich": {"r²SCAN": 1.89, "PBEsol": 2.25, "RPBE": 1.66, "optB86b-vdW": 2.01}, "Al-rich": {"r²SCAN": 3.34, "PBEsol": 3.55, "RPBE": 2.98, "optB86b-vdW": 3.34}}, "binding energy of the lowest pair, eV": {"r²SCAN": 0.13, "PBEsol": 0.35, "RPBE": 0.3, "optB86b-vdW": 0.28}, "activation energy at a fixed concentration of vacancies, eV": {"r²SCAN": 0.87, "PBEsol": 1.04, "RPBE": 0.85, "optB86b-vdW": 1.0}, "r²SCAN binding energy of a pair 5.11 Å apart, partly with the quicker settings, eV": -0.02, "the path's highest hop that moves the guest": {"in which": "the guest moves 2.61 Å", "its top over the lowest pair, eV": {"r²SCAN": 0.99, "PBEsol": 1.39, "RPBE": 1.16, "optB86b-vdW": 1.31}}, "directions": "That barrier is for travel along [1 -1 0] or any equivalent. A vacancy that goes further than 5.4 Å from the guest wasn't tried, and might open more directions at that barrier.", "migration barrier in all three dimensions (an upper bound), eV": {"r²SCAN": 1.02, "PBEsol": 1.41, "RPBE": 1.16, "optB86b-vdW": 1.28}, "agreement": "r²SCAN, PBEsol, RPBE and optB86b-vdW put the migration barrier from 0.99 to 1.39 eV, a spread of 40% of r²SCAN's value."}, "rates": {"about": "Each is log₁₀ of a rate in s⁻¹, as ν exp(−E/kT) with that functional's energy. ν is 3.5 THz, the frequency in a sine-shaped well of the limiting hop's r²SCAN height, length and mass. That leaves out the entropy and the number of equivalent hops, which can add two or more decades, and an error of 0.1 eV is 0.75 decades at 400 °C.", "one pair's passages over the highest saddle": {"100 °C": {"r²SCAN": -0.9, "PBEsol": -6.2, "RPBE": -3.1, "optB86b-vdW": -4.8}, "400 °C": {"r²SCAN": 5.1, "PBEsol": 2.1, "RPBE": 3.9, "optB86b-vdW": 2.9}, "800 °C": {"r²SCAN": 7.9, "PBEsol": 6.0, "RPBE": 7.1, "optB86b-vdW": 6.5}}}, "the lowest form, in r²SCAN": {"form": "The guest lies off the sites, 2.55 Å from the nearest. Empty sites: Al (2.6 Å from the guest), Al (2.6 Å from the guest).", "guest's nearest atoms' distances, Å": {"Al": [2.52, 2.52, 2.56, 2.56, 2.58, 2.58], "Pt": [2.9, 2.9, 2.9, 2.9, 2.9, 2.93]}, "guest's Bader charge, e": -0.44, "guest's Bader volume, Å³": 14.8, "guest's moment, μB": 1.3, "relaxation volume, Å³": -13.2, "guest's moment in the other methods, μB": {"PBEsol": 0.0, "RPBE": 0.0, "optB86b-vdW": 0.0}, "atoms around the guest (x y z from it, Å)": "Al 1.46 -1.46 -1.44; Al -1.46 1.46 -1.44; Al 1.49 1.49 -1.46; Al -1.49 -1.49 -1.46; Al -1.47 1.47 1.51; Al 1.47 -1.47 1.51; Pt 0.05 2.90 0.06; Pt 2.90 0.05 0.06; Pt -2.90 -0.05 0.06; Pt 0.00 0.00 2.90; Pt -0.05 -2.90 0.06; Pt 0.00 0.00 -2.93"}, "the highest saddle, in r²SCAN": {"on a hop in which": "the guest moves 2.61 Å", "guest's nearest atoms' distances, Å": {"Pt": [2.5, 2.51, 2.52], "Al": [2.51, 2.52, 2.53, 3.11, 3.11, 3.12]}, "guest's Bader charge, e": -0.04, "guest's Bader volume, Å³": 15.3, "guest's moment, μB": 1.88, "relaxation volume, Å³": -3.7, "atoms around the guest (x y z from it, Å)": "Pt -2.32 0.66 -0.67; Pt 0.68 0.66 2.32; Al -0.84 2.21 0.85; Pt 0.69 -2.32 -0.69; Al -0.87 -0.86 -2.21; Al 2.21 -0.86 0.87; Al -0.79 2.13 -2.13; Al 2.12 -0.84 -2.12; Al 2.13 2.13 0.80"}, "path": {"about": "Energies here are r²SCAN's with the quicker settings, over form A, which is the lowest with the final ones. These hops can be repeated without end, and each round advances the guest by 4.18 Å along [1 -1 0] on average.", "forms": {"A": {"energy, eV": 0.0, "form": "The guest lies off the sites, 2.55 Å from the nearest. Empty sites: Al (2.6 Å from the guest), Al (2.6 Å from the guest)."}, "B": {"energy, eV": 0.09, "form": "The guest lies off the sites, 2.5 Å from the nearest. Empty sites: Al (2.6 Å from the guest), Al (4.9 Å from the guest)."}, "C": {"energy, eV": 0.03, "form": "The guest lies off the sites, 2.51 Å from the nearest. Empty sites: Al (2.6 Å from the guest), Al (4.9 Å from the guest)."}, "D": {"energy, eV": 0.0, "form": "The guest lies off the sites, 2.53 Å from the nearest. Empty sites: Al (2.6 Å from the guest), Al (4.9 Å from the guest)."}, "E": {"energy, eV": 0.19, "form": "The guest is on a site of Al, 0.04 Å from its centre. Empty site: Al (2.9 Å from the guest)."}}, "hops": [{"from": "A", "to": "B", "in which": "an atom of Al moves 2.72 Å", "top, eV": 0.94}, {"from": "B", "to": "C", "in which": "an atom of Al moves 2.7 Å", "top, eV": 0.81}, {"from": "C", "to": "D", "in which": "an atom of Al moves 2.93 Å", "top, eV": 0.98}, {"from": "D", "to": "E", "in which": "the guest moves 2.61 Å", "top, eV": 1.04}, {"from": "E", "to": "D", "in which": "the guest moves 2.61 Å", "top, eV": 1.04}, {"from": "D", "to": "C", "in which": "an atom of Al moves 2.93 Å", "top, eV": 0.98}, {"from": "C", "to": "B", "in which": "an atom of Al moves 2.7 Å", "top, eV": 0.81}, {"from": "B", "to": "A", "in which": "an atom of Al moves 2.72 Å", "top, eV": 0.94}]}, "run_times": ["r²SCAN relaxation of the perfect supercell, in our DFT code (96 atoms): 54 s on 16 vCPUs (Intel Xeon).", "r²SCAN single points at the full cutoff, on the fine mesh with a search for lower electronic states, and on the coarse mesh, in our DFT code, 11 runs (95 to 96 atoms): 28 to 46 s each on one H100.", "single points in PBEsol, RPBE, optB86b-vdW, in our DFT code, 4 runs (95 to 96 atoms): 12 to 177 s each on one H100.", "relaxations of a reference crystal or molecule in each functional, in our DFT code, 8 runs (1 to 3 atoms): 6 to 39 s each on 8 vCPUs (AMD EPYC).", "a search for forms and paths with the learned potential PET-OMat-S 1.0, which only proposes structures (95 atoms): 1,225 s on 8 vCPUs (AMD EPYC).", "a stretch of the search for the lowest path, which is many r²SCAN relaxations and elastic bands, in our DFT code (95 atoms): 468 s on one H100.", "a search for single sites' forms with the learned potential PET-OMat-S 1.0, which only proposes structures, 2 runs (95 to 96 atoms): 37 to 190 s each on 4 vCPUs (AMD EPYC, Intel Xeon).", "r²SCAN relaxations of one site, in our DFT code, 2 runs (95 to 96 atoms): 23 to 707 s each on 8 vCPUs (AMD EPYC, AMD EPYC 9755)."]}